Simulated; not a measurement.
{"material": "amorphous Ti₀.₈Al₀.₂O₁.₆₃N₀.₁₈ on GaN", "family": "amorphous insulators on GaN and silicon carbide", "design": {"channel": "GaN", "host": "Ti", "guest": "Al", "share": 0.2, "nitrogen": 0.1}, "what": "one periodic stack of amorphous Ti₀.₈Al₀.₂O₁.₆₃N₀.₁₈ and GaN(0001), with two interfaces", "formula": "Al8Ga120Ti32H18N128O73", "method": "Quenched from the melt with the learned potential PET-MAD, and partly relaxed in r²SCAN with the channel's inner planes held. The barriers use this stack's line-up, HSE06 edges for the channel, and dielectric-dependent PBE0 edges for the vibrating glass. The channel is two mirrored halves, whose backs are capped with hydrogen and face each other across a gap.", "check_against_measurements": {"summary": "Barriers for holes were compared with 18 photoemission values from three groups, mostly of simple oxides on GaN. A change of insulator within one group's values was 0.63 eV off, against 1.03 eV for predicting no change, but among the metal oxides alone it was hardly better than predicting no change. Barriers for electrons failed the same check (1.6 eV off, no better than no change), and oxynitrides, the interface's own dipole and the other properties are unchecked.", "properties": {"barrier for holes": {"bar": "missed, with an error in a change of 0.63 eV, where 0.5 was allowed and predicting no change gives 1.03", "least_change_taken_as_resolved": "0.65 eV"}}, "failed": {"barrier for electrons": "an error in a change of 1.63 eV, against a bar of 0.50 and 1.60 for predicting no change"}}, "known_limit": "Against 12 measured cases on GaN and SiC, ten of this method's conduction edges were within about 0.8 eV, as often high as low. MgO's was about 3 eV too low, and that of an oxide of Al and Ti 1.5 eV too high. So a change in the barrier for electrons between insulators was no better than predicting none.", "caveats": ["By our own rule, a cell is partly crystallised if its cations' strongest Bragg peak is over half a perfect crystal's. Glassy ones have 0.15 to 0.4 of it, and some lie between.", "The hybrid's gaps of these glasses can miss those of real films by about 2 eV either way. Silica's is 9.9 eV against a measured 8.9 (Afanas'ev and Stesmans, 2000), and MgO's barriers on GaN are 2.3 eV for holes and 0.1 for electrons, against a measured 1.2 and 2.8 (Supardan and colleagues, 2019)."], "why_null": "On GaN, this method put the conduction edge about 3 eV too low for MgO, and 1.5 eV too high for an oxide of Al and Ti, so it gives no barrier for electrons for insulators like those.", "against_photoemission": "This very pair wasn't compared. In the check's TiO₂ on GaN, the insulator's conduction edge over the channel's valence edge is 0.53 eV above one group's measured value, and the barrier for holes is 0.34 eV above one group's measured value. Nitrogen moves the valence edge, and this design may miss by another amount.", "quench_ps": 13.8, "partly_crystallised": false, "strongest_bragg_peak_of_the_cations": 0.26, "barriers_ev": {"electrons": null, "holes": -0.161}, "r2scan_gap_at_one_k_point_ev": 1.294, "largest_force_left_ev_angstrom": 0.051, "structure_from_learned_potential": {"lattice_angstrom": [[9.567, 5.524, 0.0], [-9.567, 5.524, 0.0], [0.0, 0.0, 46.011]], "sites_fractional": [["Ga", 0.0082, 0.5032, 0.6074], ["Ga", 0.1691, 0.836, 0.6084], ["Ga", 0.0022, 0.9998, 0.6071], ["Ga", 0.1738, 0.3286, 0.613], ["Ga", 0.3372, 0.6635, 0.6114], ["Ga", 0.337, 0.1656, 0.6147], ["Ga", 0.5091, 0.5056, 0.6108], ["Ga", 0.6702, 0.8417, 0.6078], ["Ga", 0.4996, 0.9978, 0.6088], ["Ga", 0.6759, 0.3396, 0.6116], ["Ga", 0.8441, 0.6707, 0.6062], ["Ga", 0.8396, 0.1736, 0.6086], ["N", 0.1743, 0.671, 0.596], ["N", 0.3373, 0.0045, 0.5959], ["N", 0.1732, 0.1648, 0.5967], ["N", 0.3374, 0.495, 0.5969], ["N", 0.501, 0.8338, 0.5946], ["N", 0.505, 0.3348, 0.5987], ["N", 0.6735, 0.673, 0.5964], ["N", 0.8378, 0.0065, 0.5944], ["N", 0.6685, 0.1694, 0.5973], ["N", 0.8387, 0.5001, 0.5944], ["N", 0.0054, 0.8368, 0.5934], ["N", 0.0107, 0.3347, 0.5958], ["Ga", 0.1686, 0.6678, 0.5534], ["Ga", 0.3338, 0.0016, 0.5537], ["Ga", 0.1688, 0.1675, 0.5541], ["Ga", 0.3333, 0.4988, 0.5543], ["Ga", 0.4992, 0.833, 0.553], ["Ga", 0.4999, 0.3327, 0.5548], ["Ga", 0.6666, 0.6672, 0.5533], ["Ga", 0.8338, 0.0009, 0.5526], ["Ga", 0.6667, 0.1671, 0.5538], ["Ga", 0.8335, 0.4989, 0.5526], ["Ga", 0.0012, 0.8341, 0.5519], ["Ga", 0.0024, 0.3331, 0.5534], ["N", 0.0, 0.5, 0.5395], ["N", 0.1667, 0.8333, 0.5395], ["N", 0.0, 0.0, 0.5395], ["N", 0.1667, 0.3333, 0.5395], ["N", 0.3333, 0.6667, 0.5395], ["N", 0.3333, 0.1667, 0.5395], ["N", 0.5, 0.5, 0.5395], ["N", 0.6667, 0.8333, 0.5395], ["N", 0.5, 0.0, 0.5395], ["N", 0.6667, 0.3333, 0.5395], ["N", 0.8333, 0.6667, 0.5395], ["N", 0.8333, 0.1667, 0.5395], ["Ga", 0.0, 0.5, 0.4969], ["Ga", 0.1667, 0.8333, 0.4969], ["Ga", 0.0, 0.0, 0.4969], ["Ga", 0.1667, 0.3333, 0.4969], ["Ga", 0.3333, 0.6667, 0.4969], ["Ga", 0.3333, 0.1667, 0.4969], ["Ga", 0.5, 0.5, 0.4969], ["Ga", 0.6667, 0.8333, 0.4969], ["Ga", 0.5, 0.0, 0.4969], ["Ga", 0.6667, 0.3333, 0.4969], ["Ga", 0.8333, 0.6667, 0.4969], ["Ga", 0.8333, 0.1667, 0.4969], ["N", 0.1667, 0.6667, 0.483], ["N", 0.3333, 1.0, 0.483], ["N", 0.1667, 0.1667, 0.483], ["N", 0.3333, 0.5, 0.483], ["N", 0.5, 0.8333, 0.483], ["N", 0.5, 0.3333, 0.483], ["N", 0.6667, 0.6667, 0.483], ["N", 0.8333, 1.0, 0.483], ["N", 0.6667, 0.1667, 0.483], ["N", 0.8333, 0.5, 0.483], ["N", 0.0, 0.8333, 0.483], ["N", 1.0, 0.3333, 0.483], ["Ga", 0.1667, 0.6667, 0.4405], ["Ga", 0.3333, 1.0, 0.4405], ["Ga", 0.1667, 0.1667, 0.4405], ["Ga", 0.3333, 0.5, 0.4405], ["Ga", 0.5, 0.8333, 0.4405], ["Ga", 0.5, 0.3333, 0.4405], ["Ga", 0.6667, 0.6667, 0.4405], ["Ga", 0.8333, 1.0, 0.4405], ["Ga", 0.6667, 0.1667, 0.4405], ["Ga", 0.8333, 0.5, 0.4405], ["Ga", 0.0, 0.8333, 0.4405], ["Ga", 1.0, 0.3333, 0.4405], ["N", 0.0, 0.5, 0.4266], ["N", 0.1667, 0.8333, 0.4266], ["N", 0.0, 0.0, 0.4266], ["N", 0.1667, 0.3333, 0.4266], ["N", 0.3333, 0.6667, 0.4266], ["N", 0.3333, 0.1667, 0.4266], ["N", 0.5, 0.5, 0.4266], ["N", 0.6667, 0.8333, 0.4266], ["N", 0.5, 0.0, 0.4266], ["N", 0.6667, 0.3333, 0.4266], ["N", 0.8333, 0.6667, 0.4266], ["N", 0.8333, 0.1667, 0.4266], ["Ga", 0.0, 0.5, 0.384], ["Ga", 0.1667, 0.8333, 0.384], ["Ga", 0.0, 0.0, 0.384], ["Ga", 0.1667, 0.3333, 0.384], ["Ga", 0.3333, 0.6667, 0.384], ["Ga", 0.3333, 0.1667, 0.384], ["Ga", 0.5, 0.5, 0.384], ["Ga", 0.6667, 0.8333, 0.384], ["Ga", 0.5, 0.0, 0.384], ["Ga", 0.6667, 0.3333, 0.384], ["Ga", 0.8333, 0.6667, 0.384], ["Ga", 0.8333, 0.1667, 0.384], ["N", 0.1667, 0.6667, 0.3701], ["N", 0.3333, 1.0, 0.3701], ["N", 0.1667, 0.1667, 0.3701], ["N", 0.3333, 0.5, 0.3701], ["N", 0.5, 0.8333, 0.3701], ["N", 0.5, 0.3333, 0.3701], ["N", 0.6667, 0.6667, 0.3701], ["N", 0.8333, 1.0, 0.3701], ["N", 0.6667, 0.1667, 0.3701], ["N", 0.8333, 0.5, 0.3701], ["N", 0.0, 0.8333, 0.3701], ["N", 1.0, 0.3333, 0.3701], ["H", 0.3333, 1.0, 0.3479], ["H", 0.1667, 0.1667, 0.3479], ["H", 0.3333, 0.5, 0.3479], ["H", 0.5, 0.8333, 0.3479], ["H", 0.6667, 0.6667, 0.3479], ["H", 0.6667, 0.1667, 0.3479], ["H", 0.8333, 0.5, 0.3479], ["H", 0.0, 0.8333, 0.3479], ["H", 1.0, 0.3333, 0.3479], ["Ga", 0.9944, 0.4991, 0.0028], ["Ga", 0.1702, 0.8376, 0.9988], ["Ga", 0.996, 0.0005, 0.0019], ["Ga", 0.1626, 0.3336, 0.0026], ["Ga", 0.3274, 0.664, 0.001], ["Ga", 0.3279, 0.168, 0.0014], ["Ga", 0.498, 0.4986, 0.001], ["Ga", 0.6601, 0.825, 0.9991], ["Ga", 0.4971, 0.9964, 0.9986], ["Ga", 0.6624, 0.3312, 0.0003], ["Ga", 0.8332, 0.6662, 0.0021], ["Ga", 0.8276, 0.1612, 0.9992], ["N", 0.1616, 0.6684, 0.0144], ["N", 0.334, 0.0034, 0.0137], ["N", 0.1614, 0.1663, 0.0152], ["N", 0.3313, 0.4985, 0.0146], ["N", 0.4954, 0.8286, 0.014], ["N", 0.4976, 0.3316, 0.0143], ["N", 0.666, 0.6644, 0.0143], ["N", 0.8271, 0.9939, 0.014], ["N", 0.6627, 0.1653, 0.0133], ["N", 0.8275, 0.497, 0.0148], ["N", 0.0006, 0.8348, 0.0139], ["N", 0.9932, 0.3302, 0.0144], ["Ga", 0.1665, 0.6677, 0.0568], ["Ga", 0.334, 0.0003, 0.0562], ["Ga", 0.1662, 0.1665, 0.0573], ["Ga", 0.3336, 0.5002, 0.0569], ["Ga", 0.4999, 0.8331, 0.0562], ["Ga", 0.5001, 0.3331, 0.0567], ["Ga", 0.6666, 0.6671, 0.0567], ["Ga", 0.8321, 0.999, 0.0564], ["Ga", 0.6659, 0.1662, 0.056], ["Ga", 0.8321, 0.4993, 0.0572], ["Ga", 0.001, 0.8339, 0.0565], ["Ga", 0.9985, 0.3321, 0.0569], ["N", 0.0, 0.5, 0.0704], ["N", 0.1667, 0.8333, 0.0704], ["N", 0.0, 0.0, 0.0704], ["N", 0.1667, 0.3333, 0.0704], ["N", 0.3333, 0.6667, 0.0704], ["N", 0.3333, 0.1667, 0.0704], ["N", 0.5, 0.5, 0.0704], ["N", 0.6667, 0.8333, 0.0704], ["N", 0.5, 0.0, 0.0704], ["N", 0.6667, 0.3333, 0.0704], ["N", 0.8333, 0.6667, 0.0704], ["N", 0.8333, 0.1667, 0.0704], ["Ga", 0.0, 0.5, 0.1129], ["Ga", 0.1667, 0.8333, 0.1129], ["Ga", 0.0, 0.0, 0.1129], ["Ga", 0.1667, 0.3333, 0.1129], ["Ga", 0.3333, 0.6667, 0.1129], ["Ga", 0.3333, 0.1667, 0.1129], ["Ga", 0.5, 0.5, 0.1129], ["Ga", 0.6667, 0.8333, 0.1129], ["Ga", 0.5, 0.0, 0.1129], ["Ga", 0.6667, 0.3333, 0.1129], ["Ga", 0.8333, 0.6667, 0.1129], ["Ga", 0.8333, 0.1667, 0.1129], ["N", 0.1667, 0.6667, 0.1268], ["N", 0.3333, 1.0, 0.1268], ["N", 0.1667, 0.1667, 0.1268], ["N", 0.3333, 0.5, 0.1268], ["N", 0.5, 0.8333, 0.1268], ["N", 0.5, 0.3333, 0.1268], ["N", 0.6667, 0.6667, 0.1268], ["N", 0.8333, 1.0, 0.1268], ["N", 0.6667, 0.1667, 0.1268], ["N", 0.8333, 0.5, 0.1268], ["N", 0.0, 0.8333, 0.1268], ["N", 1.0, 0.3333, 0.1268], ["Ga", 0.1667, 0.6667, 0.1693], ["Ga", 0.3333, 1.0, 0.1693], ["Ga", 0.1667, 0.1667, 0.1693], ["Ga", 0.3333, 0.5, 0.1693], ["Ga", 0.5, 0.8333, 0.1693], ["Ga", 0.5, 0.3333, 0.1693], ["Ga", 0.6667, 0.6667, 0.1693], ["Ga", 0.8333, 1.0, 0.1693], ["Ga", 0.6667, 0.1667, 0.1693], ["Ga", 0.8333, 0.5, 0.1693], ["Ga", 0.0, 0.8333, 0.1693], ["Ga", 1.0, 0.3333, 0.1693], ["N", 0.0, 0.5, 0.1833], ["N", 0.1667, 0.8333, 0.1833], ["N", 0.0, 0.0, 0.1833], ["N", 0.1667, 0.3333, 0.1833], ["N", 0.3333, 0.6667, 0.1833], ["N", 0.3333, 0.1667, 0.1833], ["N", 0.5, 0.5, 0.1833], ["N", 0.6667, 0.8333, 0.1833], ["N", 0.5, 0.0, 0.1833], ["N", 0.6667, 0.3333, 0.1833], ["N", 0.8333, 0.6667, 0.1833], ["N", 0.8333, 0.1667, 0.1833], ["Ga", 0.0, 0.5, 0.2258], ["Ga", 0.1667, 0.8333, 0.2258], ["Ga", 0.0, 0.0, 0.2258], ["Ga", 0.1667, 0.3333, 0.2258], ["Ga", 0.3333, 0.6667, 0.2258], ["Ga", 0.3333, 0.1667, 0.2258], ["Ga", 0.5, 0.5, 0.2258], ["Ga", 0.6667, 0.8333, 0.2258], ["Ga", 0.5, 0.0, 0.2258], ["Ga", 0.6667, 0.3333, 0.2258], ["Ga", 0.8333, 0.6667, 0.2258], ["Ga", 0.8333, 0.1667, 0.2258], ["N", 0.1667, 0.6667, 0.2397], ["N", 0.3333, 1.0, 0.2397], ["N", 0.1667, 0.1667, 0.2397], ["N", 0.3333, 0.5, 0.2397], ["N", 0.5, 0.8333, 0.2397], ["N", 0.5, 0.3333, 0.2397], ["N", 0.6667, 0.6667, 0.2397], ["N", 0.8333, 1.0, 0.2397], ["N", 0.6667, 0.1667, 0.2397], ["N", 0.8333, 0.5, 0.2397], ["N", 0.0, 0.8333, 0.2397], ["N", 1.0, 0.3333, 0.2397], ["H", 0.3333, 1.0, 0.2619], ["H", 0.1667, 0.1667, 0.2619], ["H", 0.3333, 0.5, 0.2619], ["H", 0.5, 0.8333, 0.2619], ["H", 0.6667, 0.6667, 0.2619], ["H", 0.6667, 0.1667, 0.2619], ["H", 0.8333, 0.5, 0.2619], ["H", 0.0, 0.8333, 0.2619], ["H", 1.0, 0.3333, 0.2619], ["O", 0.9264, 0.7725, 0.7989], ["O", 0.0192, 0.4828, 0.6467], ["Ti", 0.299, 0.6551, 0.8906], ["O", 0.1955, 0.7814, 0.7518], ["N", 0.8358, 0.3436, 0.7634], ["Ti", 0.8148, 0.7029, 0.7669], ["Ti", 0.5122, 0.643, 0.7756], ["O", 0.4294, 0.6327, 0.9101], ["O", 0.7275, 0.3853, 0.6514], ["O", 0.1317, 0.4213, 0.756], ["Ti", 0.0157, 0.8442, 0.9453], ["N", 0.5945, 0.3332, 0.7518], ["O", 0.8976, 0.4937, 0.8101], ["O", 0.3917, 0.8992, 0.8102], ["Ti", 0.0635, 0.673, 0.7233], ["Ti", 0.3544, 0.948, 0.9332], ["Al", 0.2549, 0.7499, 0.825], ["Ti", 0.5127, 0.4139, 0.731], ["O", 0.2665, 0.6135, 0.9632], ["O", 0.8529, 0.1837, 0.6498], ["N", 0.3785, 0.6658, 0.6499], ["O", 0.0239, 0.012, 0.9605], ["N", 0.3894, 0.9551, 0.7068], ["O", 0.7251, 0.7014, 0.91], ["O", 0.4063, 0.4426, 0.7604], ["O", 0.698, 0.0648, 0.7878], ["Ti", 0.7066, 0.8218, 0.7186], ["O", 0.3993, 0.2406, 0.713], ["Ti", 0.8534, 0.6818, 0.8902], ["O", 0.8496, 0.9948, 0.6982], ["O", 0.3474, 0.4521, 0.6977], ["O", 0.013, 0.3352, 0.6952], ["Ti", 0.7271, 0.545, 0.6688], ["O", 0.6341, 0.6473, 0.7411], ["Ti", 0.3181, 0.9754, 0.6699], ["O", 0.884, 0.675, 0.6456], ["O", 0.8345, 0.6785, 0.8499], ["O", 0.6682, 0.3637, 0.9589], ["O", 0.676, 0.903, 0.6466], ["O", 0.1317, 0.3179, 0.9617], ["O", 0.1955, 0.2908, 0.652], ["Ti", 0.251, 0.2214, 0.682], ["O", 0.2193, 0.4221, 0.864], ["Ti", 0.2796, 0.5073, 0.8282], ["Al", 0.4476, 0.5823, 0.6724], ["Ti", 0.5563, 0.6053, 0.9278], ["O", 0.5535, 0.7469, 0.6921], ["O", 0.1342, 0.1502, 0.8449], ["O", 0.6682, 0.9773, 0.9052], ["O", 0.9033, 0.5002, 0.6981], ["Ti", 0.7081, 0.3833, 0.7897], ["O", 0.8987, 0.9869, 0.8165], ["O", 0.8452, 0.5337, 0.9083], ["Ti", 0.1023, 0.2332, 0.8754], ["Ti", 0.7398, 0.1186, 0.7509], ["O", 0.1682, 0.2493, 0.7243], ["O", 0.917, 0.1532, 0.8747], ["O", 0.4616, 0.9602, 0.6494], ["Ti", 0.4875, 0.3071, 0.9383], ["O", 0.1115, 0.7456, 0.8395], ["O", 0.16, 0.2, 0.9099], ["O", 0.8871, 0.8779, 0.7426], ["O", 0.8006, 0.1184, 0.9607], ["Ti", 0.9974, 0.0604, 0.7281], ["Ti", 0.9988, 0.4188, 0.7895], ["Al", 0.9513, 0.6645, 0.8241], ["Ti", 0.5648, 0.0539, 0.8135], ["O", 0.483, 0.0378, 0.7581], ["O", 0.3226, 0.8168, 0.9052], ["N", 0.3435, 0.1488, 0.6569], ["O", 0.8707, 0.6667, 0.9617], ["O", 0.9518, 0.9669, 0.6462], ["O", 0.8105, 0.7367, 0.689], ["O", 0.3158, 0.2156, 0.9624], ["Ti", 0.785, 0.8089, 0.8256], ["O", 0.8988, 0.6172, 0.7466], ["O", 0.6939, 0.5407, 0.7894], ["O", 0.5175, 0.4296, 0.9109], ["O", 0.2251, 0.3477, 0.8046], ["O", 0.7226, 0.8529, 0.8567], ["O", 0.1855, 0.6066, 0.7123], ["Ti", 0.172, 0.4375, 0.7139], ["O", 0.104, 0.0427, 0.6934], ["O", 0.9663, 0.475, 0.9614], ["O", 0.4218, 0.7223, 0.7601], ["N", 0.492, 0.9659, 0.9582], ["Al", 0.5078, 0.8351, 0.6633], ["O", 0.6361, 0.0489, 0.8471], ["Ti", 0.0493, 0.1508, 0.8112], ["O", 0.6583, 0.4714, 0.704], ["Al", 0.8412, 0.0257, 0.6614], ["O", 0.5932, 0.238, 0.8112], ["O", 0.177, 0.574, 0.8072], ["O", 0.6425, 0.8021, 0.9586], ["Al", 0.7418, 0.0142, 0.8698], ["O", 0.9704, 0.2717, 0.8092], ["Ti", 0.1256, 0.4759, 0.9453], ["Ti", 0.2168, 0.3157, 0.7648], ["O", 0.4522, 0.5903, 0.8132], ["O", 0.0844, 0.8052, 0.6993], ["O", 0.4324, 0.1378, 0.9226], ["Ti", 0.3783, 0.8563, 0.7437], ["O", 0.1104, 0.126, 0.774], ["O", 0.6886, 0.7717, 0.7905], ["O", 0.011, 0.8312, 0.907], ["O", 0.1552, 0.8606, 0.648], ["Al", 0.8327, 0.501, 0.9453], ["Ti", 0.9802, 0.8396, 0.6717], ["Ti", 0.7683, 0.3908, 0.7289], ["O", 0.5609, 0.5326, 0.6524], ["Al", 0.1527, 0.1807, 0.9464], ["O", 0.649, 0.9275, 0.7357], ["Ti", 0.8977, 0.3664, 0.6707], ["Ti", 0.6574, 0.9695, 0.9427], ["N", 0.1829, 0.8689, 0.9576], ["Ti", 0.4985, 0.1411, 0.7251], ["O", 0.1324, 0.5177, 0.9086], ["O", 0.5087, 0.4963, 0.9615], ["O", 0.9108, 0.1439, 0.7454], ["O", 0.3283, 0.6865, 0.852], ["N", 0.6873, 0.2069, 0.7151]]}, "structure_after_r2scan": {"lattice_angstrom": [[9.567, 5.524, 0.0], [-9.567, 5.524, 0.0], [0.0, 0.0, 46.011]], "sites_fractional": [["Ga", 0.0042, 0.5012, 0.6078], ["Ga", 0.1643, 0.8338, 0.6089], ["Ga", 0.9978, 0.9976, 0.6076], ["Ga", 0.169, 0.3258, 0.6127], ["Ga", 0.3325, 0.6611, 0.6108], ["Ga", 0.3331, 0.1642, 0.6144], ["Ga", 0.5039, 0.5034, 0.6106], ["Ga", 0.6667, 0.8395, 0.6079], ["Ga", 0.4966, 0.9958, 0.6087], ["Ga", 0.672, 0.3381, 0.6117], ["Ga", 0.84, 0.6684, 0.6068], ["Ga", 0.8358, 0.1715, 0.6087], ["N", 0.1695, 0.6693, 0.5959], ["N", 0.3334, 0.0017, 0.5961], ["N", 0.1689, 0.1621, 0.5965], ["N", 0.3331, 0.4925, 0.5965], ["N", 0.498, 0.8321, 0.5944], ["N", 0.5017, 0.3336, 0.5984], ["N", 0.6698, 0.6708, 0.5965], ["N", 0.8341, 0.0048, 0.5944], ["N", 0.6652, 0.168, 0.5972], ["N", 0.8356, 0.4988, 0.5945], ["N", 0.0013, 0.8348, 0.5938], ["N", 0.0068, 0.3332, 0.5959], ["Ga", 0.1678, 0.6676, 0.5536], ["Ga", 0.3332, 0.0011, 0.5539], ["Ga", 0.1681, 0.1669, 0.5542], ["Ga", 0.3328, 0.4984, 0.5541], ["Ga", 0.4991, 0.833, 0.553], ["Ga", 0.4996, 0.3326, 0.5549], ["Ga", 0.6664, 0.6671, 0.5535], ["Ga", 0.8335, 0.0009, 0.5527], ["Ga", 0.6662, 0.1671, 0.554], ["Ga", 0.8333, 0.4991, 0.5528], ["Ga", 0.0007, 0.8339, 0.5523], ["Ga", 0.002, 0.3331, 0.5536], ["N", 0.0, 0.5, 0.5395], ["N", 0.1667, 0.8333, 0.5395], ["N", 0.0, 0.0, 0.5395], ["N", 0.1667, 0.3333, 0.5395], ["N", 0.3333, 0.6667, 0.5395], ["N", 0.3333, 0.1667, 0.5395], ["N", 0.5, 0.5, 0.5395], ["N", 0.6667, 0.8333, 0.5395], ["N", 0.5, 0.0, 0.5395], ["N", 0.6667, 0.3333, 0.5395], ["N", 0.8333, 0.6667, 0.5395], ["N", 0.8333, 0.1667, 0.5395], ["Ga", 0.0, 0.5, 0.4969], ["Ga", 0.1667, 0.8333, 0.4969], ["Ga", 0.0, 0.0, 0.4969], ["Ga", 0.1667, 0.3333, 0.4969], ["Ga", 0.3333, 0.6667, 0.4969], ["Ga", 0.3333, 0.1667, 0.4969], ["Ga", 0.5, 0.5, 0.4969], ["Ga", 0.6667, 0.8333, 0.4969], ["Ga", 0.5, 0.0, 0.4969], ["Ga", 0.6667, 0.3333, 0.4969], ["Ga", 0.8333, 0.6667, 0.4969], ["Ga", 0.8333, 0.1667, 0.4969], ["N", 0.1667, 0.6667, 0.483], ["N", 0.3333, 1.0, 0.483], ["N", 0.1667, 0.1667, 0.483], ["N", 0.3333, 0.5, 0.483], ["N", 0.5, 0.8333, 0.483], ["N", 0.5, 0.3333, 0.483], ["N", 0.6667, 0.6667, 0.483], ["N", 0.8333, 1.0, 0.483], ["N", 0.6667, 0.1667, 0.483], ["N", 0.8333, 0.5, 0.483], ["N", 0.0, 0.8333, 0.483], ["N", 1.0, 0.3333, 0.483], ["Ga", 0.1667, 0.6667, 0.4405], ["Ga", 0.3333, 1.0, 0.4405], ["Ga", 0.1667, 0.1667, 0.4405], ["Ga", 0.3333, 0.5, 0.4405], ["Ga", 0.5, 0.8333, 0.4405], ["Ga", 0.5, 0.3333, 0.4405], ["Ga", 0.6667, 0.6667, 0.4405], ["Ga", 0.8333, 1.0, 0.4405], ["Ga", 0.6667, 0.1667, 0.4405], ["Ga", 0.8333, 0.5, 0.4405], ["Ga", 0.0, 0.8333, 0.4405], ["Ga", 1.0, 0.3333, 0.4405], ["N", 0.0, 0.5, 0.4266], ["N", 0.1667, 0.8333, 0.4266], ["N", 0.0, 0.0, 0.4266], ["N", 0.1667, 0.3333, 0.4266], ["N", 0.3333, 0.6667, 0.4266], ["N", 0.3333, 0.1667, 0.4266], ["N", 0.5, 0.5, 0.4266], ["N", 0.6667, 0.8333, 0.4266], ["N", 0.5, 0.0, 0.4266], ["N", 0.6667, 0.3333, 0.4266], ["N", 0.8333, 0.6667, 0.4266], ["N", 0.8333, 0.1667, 0.4266], ["Ga", 0.0, 0.5, 0.384], ["Ga", 0.1667, 0.8333, 0.384], ["Ga", 0.0, 0.0, 0.384], ["Ga", 0.1667, 0.3333, 0.384], ["Ga", 0.3333, 0.6667, 0.384], ["Ga", 0.3333, 0.1667, 0.384], ["Ga", 0.5, 0.5, 0.384], ["Ga", 0.6667, 0.8333, 0.384], ["Ga", 0.5, 0.0, 0.384], ["Ga", 0.6667, 0.3333, 0.384], ["Ga", 0.8333, 0.6667, 0.384], ["Ga", 0.8333, 0.1667, 0.384], ["N", 0.1667, 0.6667, 0.3701], ["N", 0.3333, 1.0, 0.3701], ["N", 0.1667, 0.1667, 0.3701], ["N", 0.3333, 0.5, 0.3701], ["N", 0.5, 0.8333, 0.3701], ["N", 0.5, 0.3333, 0.3701], ["N", 0.6667, 0.6667, 0.3701], ["N", 0.8333, 1.0, 0.3701], ["N", 0.6667, 0.1667, 0.3701], ["N", 0.8333, 0.5, 0.3701], ["N", 0.0, 0.8333, 0.3701], ["N", 1.0, 0.3333, 0.3701], ["H", 0.3333, 1.0, 0.3479], ["H", 0.1667, 0.1667, 0.3479], ["H", 0.3333, 0.5, 0.3479], ["H", 0.5, 0.8333, 0.3479], ["H", 0.6667, 0.6667, 0.3479], ["H", 0.6667, 0.1667, 0.3479], ["H", 0.8333, 0.5, 0.3479], ["H", 0.0, 0.8333, 0.3479], ["H", 1.0, 0.3333, 0.3479], ["Ga", 0.9966, 0.5, 0.0022], ["Ga", 0.1722, 0.8399, 0.9981], ["Ga", 0.9973, 0.0007, 0.0014], ["Ga", 0.1643, 0.3338, 0.0017], ["Ga", 0.329, 0.6648, 0.0006], ["Ga", 0.33, 0.17, 0.0011], ["Ga", 0.4995, 0.4998, 0.0008], ["Ga", 0.6618, 0.8259, 0.999], ["Ga", 0.4989, 0.998, 0.9985], ["Ga", 0.6646, 0.3331, 0.0001], ["Ga", 0.8357, 0.6674, 0.0017], ["Ga", 0.8294, 0.1625, 0.9988], ["N", 0.1635, 0.6697, 0.0139], ["N", 0.3357, 0.0049, 0.0136], ["N", 0.1626, 0.1671, 0.015], ["N", 0.3323, 0.499, 0.0143], ["N", 0.4971, 0.8295, 0.0138], ["N", 0.4998, 0.3331, 0.0143], ["N", 0.6682, 0.6655, 0.0141], ["N", 0.8286, 0.9951, 0.0138], ["N", 0.6651, 0.1671, 0.0132], ["N", 0.8302, 0.4984, 0.0146], ["N", 0.0025, 0.8358, 0.0138], ["N", 0.9957, 0.3315, 0.014], ["Ga", 0.1666, 0.668, 0.0564], ["Ga", 0.334, 0.0005, 0.056], ["Ga", 0.1662, 0.1667, 0.0571], ["Ga", 0.3334, 0.5001, 0.0567], ["Ga", 0.4999, 0.8331, 0.0561], ["Ga", 0.5003, 0.3333, 0.0566], ["Ga", 0.667, 0.6672, 0.0565], ["Ga", 0.8323, 0.9991, 0.0562], ["Ga", 0.6662, 0.1665, 0.0558], ["Ga", 0.8324, 0.4994, 0.057], ["Ga", 0.0012, 0.834, 0.0564], ["Ga", 0.9988, 0.3323, 0.0565], ["N", 0.0, 0.5, 0.0704], ["N", 0.1667, 0.8333, 0.0704], ["N", 0.0, 0.0, 0.0704], ["N", 0.1667, 0.3333, 0.0704], ["N", 0.3333, 0.6667, 0.0704], ["N", 0.3333, 0.1667, 0.0704], ["N", 0.5, 0.5, 0.0704], ["N", 0.6667, 0.8333, 0.0704], ["N", 0.5, 0.0, 0.0704], ["N", 0.6667, 0.3333, 0.0704], ["N", 0.8333, 0.6667, 0.0704], ["N", 0.8333, 0.1667, 0.0704], ["Ga", 0.0, 0.5, 0.1129], ["Ga", 0.1667, 0.8333, 0.1129], ["Ga", 0.0, 0.0, 0.1129], ["Ga", 0.1667, 0.3333, 0.1129], ["Ga", 0.3333, 0.6667, 0.1129], ["Ga", 0.3333, 0.1667, 0.1129], ["Ga", 0.5, 0.5, 0.1129], ["Ga", 0.6667, 0.8333, 0.1129], ["Ga", 0.5, 0.0, 0.1129], ["Ga", 0.6667, 0.3333, 0.1129], ["Ga", 0.8333, 0.6667, 0.1129], ["Ga", 0.8333, 0.1667, 0.1129], ["N", 0.1667, 0.6667, 0.1268], ["N", 0.3333, 1.0, 0.1268], ["N", 0.1667, 0.1667, 0.1268], ["N", 0.3333, 0.5, 0.1268], ["N", 0.5, 0.8333, 0.1268], ["N", 0.5, 0.3333, 0.1268], ["N", 0.6667, 0.6667, 0.1268], ["N", 0.8333, 1.0, 0.1268], ["N", 0.6667, 0.1667, 0.1268], ["N", 0.8333, 0.5, 0.1268], ["N", 0.0, 0.8333, 0.1268], ["N", 1.0, 0.3333, 0.1268], ["Ga", 0.1667, 0.6667, 0.1693], ["Ga", 0.3333, 1.0, 0.1693], ["Ga", 0.1667, 0.1667, 0.1693], ["Ga", 0.3333, 0.5, 0.1693], ["Ga", 0.5, 0.8333, 0.1693], ["Ga", 0.5, 0.3333, 0.1693], ["Ga", 0.6667, 0.6667, 0.1693], ["Ga", 0.8333, 1.0, 0.1693], ["Ga", 0.6667, 0.1667, 0.1693], ["Ga", 0.8333, 0.5, 0.1693], ["Ga", 0.0, 0.8333, 0.1693], ["Ga", 1.0, 0.3333, 0.1693], ["N", 0.0, 0.5, 0.1833], ["N", 0.1667, 0.8333, 0.1833], ["N", 0.0, 0.0, 0.1833], ["N", 0.1667, 0.3333, 0.1833], ["N", 0.3333, 0.6667, 0.1833], ["N", 0.3333, 0.1667, 0.1833], ["N", 0.5, 0.5, 0.1833], ["N", 0.6667, 0.8333, 0.1833], ["N", 0.5, 0.0, 0.1833], ["N", 0.6667, 0.3333, 0.1833], ["N", 0.8333, 0.6667, 0.1833], ["N", 0.8333, 0.1667, 0.1833], ["Ga", 0.0, 0.5, 0.2258], ["Ga", 0.1667, 0.8333, 0.2258], ["Ga", 0.0, 0.0, 0.2258], ["Ga", 0.1667, 0.3333, 0.2258], ["Ga", 0.3333, 0.6667, 0.2258], ["Ga", 0.3333, 0.1667, 0.2258], ["Ga", 0.5, 0.5, 0.2258], ["Ga", 0.6667, 0.8333, 0.2258], ["Ga", 0.5, 0.0, 0.2258], ["Ga", 0.6667, 0.3333, 0.2258], ["Ga", 0.8333, 0.6667, 0.2258], ["Ga", 0.8333, 0.1667, 0.2258], ["N", 0.1667, 0.6667, 0.2397], ["N", 0.3333, 1.0, 0.2397], ["N", 0.1667, 0.1667, 0.2397], ["N", 0.3333, 0.5, 0.2397], ["N", 0.5, 0.8333, 0.2397], ["N", 0.5, 0.3333, 0.2397], ["N", 0.6667, 0.6667, 0.2397], ["N", 0.8333, 1.0, 0.2397], ["N", 0.6667, 0.1667, 0.2397], ["N", 0.8333, 0.5, 0.2397], ["N", 0.0, 0.8333, 0.2397], ["N", 1.0, 0.3333, 0.2397], ["H", 0.3333, 1.0, 0.2619], ["H", 0.1667, 0.1667, 0.2619], ["H", 0.3333, 0.5, 0.2619], ["H", 0.5, 0.8333, 0.2619], ["H", 0.6667, 0.6667, 0.2619], ["H", 0.6667, 0.1667, 0.2619], ["H", 0.8333, 0.5, 0.2619], ["H", 0.0, 0.8333, 0.2619], ["H", 1.0, 0.3333, 0.2619], ["O", 0.9039, 0.7593, 0.7994], ["O", 0.0067, 0.4807, 0.6471], ["Ti", 0.3094, 0.6713, 0.8922], ["O", 0.1771, 0.7721, 0.7521], ["N", 0.8122, 0.3263, 0.7644], ["Ti", 0.7941, 0.69, 0.767], ["Ti", 0.4908, 0.6284, 0.7758], ["O", 0.4439, 0.6458, 0.9096], ["O", 0.7166, 0.3809, 0.6514], ["O", 0.1075, 0.4051, 0.7566], ["Ti", 0.0178, 0.8452, 0.9441], ["N", 0.5746, 0.3225, 0.752], ["O", 0.8751, 0.4806, 0.8103], ["O", 0.374, 0.8835, 0.8132], ["Ti", 0.0432, 0.6568, 0.7246], ["Ti", 0.3609, 0.9605, 0.9331], ["Al", 0.2342, 0.7312, 0.8263], ["Ti", 0.4955, 0.4037, 0.731], ["O", 0.2721, 0.6146, 0.9626], ["O", 0.8427, 0.1783, 0.6497], ["N", 0.3669, 0.6605, 0.6493], ["O", 0.0236, 0.0108, 0.9604], ["N", 0.3696, 0.9438, 0.7062], ["O", 0.7393, 0.7121, 0.9115], ["O", 0.3835, 0.4311, 0.7594], ["O", 0.6696, 0.0451, 0.7891], ["Ti", 0.6888, 0.8116, 0.7186], ["O", 0.3815, 0.2303, 0.7128], ["Ti", 0.8572, 0.6815, 0.8899], ["O", 0.8344, 0.9849, 0.6984], ["O", 0.3291, 0.4419, 0.6974], ["O", 0.0007, 0.3248, 0.6946], ["Ti", 0.7102, 0.54, 0.6692], ["O", 0.6151, 0.6358, 0.7414], ["Ti", 0.3118, 0.9715, 0.6688], ["O", 0.8711, 0.6693, 0.6463], ["O", 0.8181, 0.6687, 0.8508], ["O", 0.6723, 0.3682, 0.9589], ["O", 0.6669, 0.8972, 0.6466], ["O", 0.1345, 0.3175, 0.9607], ["O", 0.1827, 0.282, 0.6515], ["Ti", 0.2351, 0.2099, 0.6816], ["O", 0.1974, 0.3862, 0.8629], ["Ti", 0.2566, 0.4836, 0.8285], ["Al", 0.4293, 0.5733, 0.6723], ["Ti", 0.5679, 0.6176, 0.9282], ["O", 0.5366, 0.737, 0.6919], ["O", 0.1193, 0.1194, 0.843], ["O", 0.6632, 0.9746, 0.9056], ["O", 0.888, 0.4831, 0.7], ["Ti", 0.685, 0.3709, 0.7906], ["O", 0.8712, 0.9738, 0.8164], ["O", 0.8487, 0.5332, 0.908], ["Ti", 0.0936, 0.2023, 0.8744], ["Ti", 0.7126, 0.1019, 0.7522], ["O", 0.1485, 0.2366, 0.7245], ["O", 0.9084, 0.128, 0.8738], ["O", 0.4562, 0.9567, 0.649], ["Ti", 0.4929, 0.3175, 0.9383], ["O", 0.0899, 0.7283, 0.8402], ["O", 0.1596, 0.1799, 0.9095], ["O", 0.8655, 0.8633, 0.743], ["O", 0.8053, 0.123, 0.9603], ["Ti", 0.9783, 0.0508, 0.7297], ["Ti", 0.9753, 0.4017, 0.7902], ["Al", 0.9308, 0.6516, 0.8242], ["Ti", 0.5446, 0.0421, 0.8157], ["O", 0.4593, 0.0205, 0.7578], ["O", 0.3303, 0.8349, 0.9044], ["N", 0.3342, 0.1448, 0.6563], ["O", 0.8767, 0.6689, 0.9616], ["O", 0.9409, 0.9618, 0.6461], ["O", 0.7887, 0.7281, 0.6886], ["O", 0.3183, 0.2178, 0.9624], ["Ti", 0.7611, 0.7951, 0.8255], ["O", 0.8778, 0.6026, 0.7476], ["O", 0.6691, 0.5278, 0.7898], ["O", 0.5291, 0.4416, 0.911], ["O", 0.2056, 0.3274, 0.8045], ["O", 0.694, 0.8346, 0.8567], ["O", 0.1706, 0.597, 0.7131], ["Ti", 0.1554, 0.4266, 0.7141], ["O", 0.09, 0.0301, 0.6931], ["O", 0.971, 0.4778, 0.9608], ["O", 0.4003, 0.7072, 0.7602], ["N", 0.4953, 0.9706, 0.9582], ["Al", 0.4978, 0.8279, 0.663], ["O", 0.6251, 0.0464, 0.849], ["Ti", 0.0288, 0.1324, 0.811], ["O", 0.6428, 0.461, 0.7039], ["Al", 0.8309, 0.0202, 0.6618], ["O", 0.5688, 0.2236, 0.8116], ["O", 0.1572, 0.5567, 0.8083], ["O", 0.6444, 0.8033, 0.9587], ["Al", 0.7293, 0.0015, 0.8693], ["O", 0.9506, 0.2553, 0.8097], ["Ti", 0.1301, 0.4775, 0.9448], ["Ti", 0.195, 0.3019, 0.7646], ["O", 0.4288, 0.5719, 0.8135], ["O", 0.0554, 0.7823, 0.6999], ["O", 0.4401, 0.1486, 0.9227], ["Ti", 0.3573, 0.8407, 0.7428], ["O", 0.0835, 0.1089, 0.773], ["O", 0.6661, 0.7599, 0.7905], ["O", 0.0192, 0.8319, 0.906], ["O", 0.1459, 0.8555, 0.6485], ["Al", 0.8365, 0.5033, 0.9448], ["Ti", 0.9659, 0.8338, 0.673], ["Ti", 0.7482, 0.3748, 0.7298], ["O", 0.5453, 0.5254, 0.6522], ["Al", 0.1548, 0.1783, 0.9459], ["O", 0.6276, 0.9161, 0.7352], ["Ti", 0.8849, 0.3609, 0.6706], ["Ti", 0.6603, 0.9722, 0.9429], ["N", 0.1871, 0.8739, 0.957], ["Ti", 0.4762, 0.1278, 0.7256], ["O", 0.1444, 0.5255, 0.9084], ["O", 0.5117, 0.4994, 0.9614], ["O", 0.8855, 0.1286, 0.7454], ["O", 0.3062, 0.6658, 0.8537], ["N", 0.6641, 0.1919, 0.7157]]}, "definitions": "The barrier for holes is the channel's valence edge less the insulator's, and that for electrons is the insulator's conduction edge less the channel's. By our own rule, the glass's valence edge passes over one filled level for every 20 anions, which in oxides usually puts it 0.2 to 0.7 eV under the highest, and with nitrogen can put it further. Its conduction edge passes over up to as many empty levels that are spread over fewer than ten atoms.", "run_times": ["r²SCAN and HSE06 on the channel's crystal (4 atoms): 11 s on 16 vCPUs (Intel Xeon).", "melt, quench and vibrations of the glass with PET-MAD, 6 runs (112 atoms): 1,138 to 1,196 s each on 4 vCPUs (Intel Xeon).", "r²SCAN relaxation of the glass in the DFT code, 6 runs (112 atoms): 337 to 763 s each on 16 vCPUs (AMD EPYC, Intel Xeon).", "levels of the glass in the DFT code, once with HSE06 and twice with dielectric-dependent PBE0, 6 runs (112 atoms): 339 to 1,018 s each on 16 vCPUs (AMD EPYC).", "melt and quench of the insulator on the channel with PET-MAD, 10 runs (289 atoms): 732 to 1,384 s each on 16 vCPUs (AMD EPYC, Intel Xeon).", "r²SCAN relaxation of the stack in the DFT code, 10 runs (379 atoms): 357 to 1,357 s each on 16 vCPUs (AMD EPYC, Intel Xeon)."]}